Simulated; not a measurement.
{"formula": "NiPdPt2", "space_group": "P4/mmm", "property": "band gap", "method": {"name": "HSE06, without phonons or spin–orbit coupling", "program": "dft", "known_error": "In our tests HSE06 closed several narrow gaps, of up to 0.3 eV, and an optical one of 0.75 eV. A zero can also be false where the real crystal has a lower symmetry."}, "notes": ["The remaining notes are on the crystal's structure and ground state.", "r²SCAN can give a metal moments that are too large, or that the real one lacks, and can choose the wrong order."], "caution": "The crystal's structure or ground state is in some doubt; see the notes after the results.", "structure": {"cell": {"a": 3.853, "c": 3.817}, "sites": [["Ni", "1a", 0, 0, 0], ["Pd", "1c", 0.5, 0.5, 0], ["Pt", "2e", 0, 0.5, 0.5]], "relaxed_in": "r²SCAN", "starting_structure": "a calculated one from the Alexandria database"}, "values": {"band_gap_eV": 0.0}, "ground_state": {"method": "r²SCAN", "program": "dft", "energy_above_hull_meV_per_atom": 63, "band_gap_eV": 0.0, "band_gap_with_spin_orbit_eV": 0.0, "magnetic_order": "ferromagnetic"}, "notes_on_the_results": {"notes": ["Neither spin has a gap at the Fermi level in HSE06.", "The remaining notes are on the crystal's structure and ground state.", "The crystal lies 63 meV per atom above another structure of this formula, one from Alexandria in space group P4/mmm too but with its atoms arranged differently."]}, "run_times": {"this_property": ["HSE06 single point with band energies (4 atoms, 250 k-points, bands at 9 k-points, spin-polarised): 3.1 min on 16 vCPUs (Intel Xeon).", "HSE06 single point (4 atoms, 250 k-points, spin-polarised): 44 s on 16 vCPUs (Intel Xeon).", "Together these used 61 vCPU-minutes."]}}